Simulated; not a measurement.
{"material": "amorphous Si₆₂Mg₁₇Y₁₁Al₁₀ oxynitride with 56% N", "nominal_atomic_percent": {"Al": 4.26, "Mg": 7.24, "N": 32.15, "O": 25.26, "Si": 26.41, "Y": 4.69}, "how_its_cells_were_made": "The learned potential PET-MAD-S 1.6 cooled 6 melts of about 100 atoms (starting temperature 3700 to 3900 K) at 82 to 86 K/ps, with its pressure corrected to DFT's, to 45% of their starting temperature, and then to 300 K in a few ps. VASP, in r²SCAN+rVV10 without spin, then relaxed each glass's atoms and volume at 0 K. Springs kept the hot anions from pairing. So fast a quench leaves more disorder than a real glass has, and the composition may really crystallise or unmix.", "cell": "Number 3 of 6. One cell's values scatter about the glass's.", "atoms_in_the_cell": {"Al": 5, "Mg": 7, "N": 32, "O": 26, "Si": 26, "Y": 5}, "structure": {"method": "A learned potential's quench, last relaxed in r²SCAN+rVV10 by our DFT code.", "cubic_cell_side_angstrom": 10.64, "positions_angstrom": {"Al": [[5.25, 0.44, 7.0], [9.04, 4.66, 4.56], [6.03, 5.0, 2.04], [3.72, 6.9, 4.8], [5.71, 2.02, 0.75]], "Mg": [[8.56, 8.9, 8.74], [0.81, 7.24, 3.02], [2.02, 1.28, 4.2], [10.45, 8.88, 0.33], [8.98, 7.88, 5.65], [6.35, 5.43, 5.2], [9.89, 10.26, 3.48]], "N": [[8.85, 3.53, 2.82], [0.21, 4.18, 4.51], [3.93, 1.37, 3.39], [5.95, 3.16, 2.26], [8.21, 9.26, 4.21], [10.37, 5.83, 1.79], [0.37, 3.22, 8.99], [5.45, 2.9, 9.74], [7.18, 1.47, 4.23], [7.95, 3.72, 5.74], [2.35, 5.3, 0.97], [0.61, 5.9, 9.59], [0.51, 6.8, 5.01], [6.24, 5.13, 7.31], [3.09, 2.63, 0.38], [5.31, 3.55, 4.82], [7.43, 7.87, 7.29], [8.65, 5.51, 8.08], [3.42, 4.07, 2.83], [7.4, 1.34, 1.34], [8.9, 7.28, 10.16], [7.98, 2.85, 8.48], [7.59, 5.73, 1.5], [4.74, 8.31, 7.85], [3.07, 4.53, 8.8], [3.5, 10.58, 6.82], [0.0, 9.04, 6.52], [1.31, 7.8, 1.11], [9.54, 1.52, 10.37], [6.19, 9.98, 5.96], [5.86, 2.19, 6.9], [0.94, 2.84, 1.94]], "O": [[2.74, 8.2, 5.77], [7.78, 10.03, 10.13], [5.75, 9.88, 3.29], [6.65, 8.15, 1.03], [9.53, 10.15, 1.51], [1.03, 4.97, 7.05], [5.38, 7.4, 5.38], [2.88, 5.42, 5.42], [1.13, 0.55, 7.95], [2.07, 8.73, 8.24], [3.31, 9.51, 2.32], [2.35, 2.2, 5.99], [0.89, 9.16, 3.94], [9.11, 4.39, 10.5], [8.17, 6.22, 4.57], [5.95, 0.52, 8.69], [4.79, 5.78, 1.07], [6.42, 6.62, 9.61], [3.78, 8.32, 0.03], [10.31, 9.47, 9.16], [3.05, 6.88, 3.16], [3.29, 2.03, 8.37], [5.51, 5.92, 3.44], [0.01, 1.43, 3.93], [4.93, 0.4, 0.99], [1.79, 10.17, 0.26]], "Si": [[2.56, 8.94, 0.94], [2.45, 1.18, 7.25], [2.36, 3.61, 1.53], [8.57, 0.42, 0.52], [1.28, 4.58, 8.62], [5.96, 8.42, 6.61], [7.12, 6.38, 8.06], [9.55, 5.85, 9.5], [4.58, 2.95, 3.41], [10.61, 2.96, 3.3], [1.14, 5.3, 5.46], [0.96, 6.19, 0.66], [3.31, 8.95, 7.23], [7.77, 4.18, 7.38], [6.41, 2.14, 8.54], [9.43, 2.88, 9.48], [7.47, 2.3, 2.7], [7.45, 6.95, 0.3], [6.63, 2.64, 5.42], [3.52, 5.66, 2.19], [6.94, 10.35, 4.46], [0.67, 9.58, 7.94], [4.45, 0.01, 2.55], [1.01, 8.37, 5.37], [3.73, 3.1, 9.58], [9.07, 4.84, 1.54]], "Y": [[1.1, 1.49, 10.53], [5.62, 9.51, 10.15], [4.07, 6.39, 9.68], [3.93, 3.77, 6.62], [6.93, 7.7, 3.19]]}}, "density": {"method": "The volume that VASP's r²SCAN+rVV10 gave after the learned potential's quench.", "known_error": "It was 4% from the measured density (root mean square) in 45 oxide glasses and dense films.", "g_per_cm3": 3.23}, "thermal_conductivity": {"method": "Calculated by the harmonic theory of Allen and Feldman, in r²SCAN+rVV10 without spin, by our plane-wave PAW DFT code. That relaxed the cell's atoms again at its volume, to 0.003 eV/Å, and found its force constants by perturbation theory, at 500 eV and Γ. They were interpolated to 4×4×4 wavevectors, with the long-ranged forces of the Born charges. A mode's diffusivity sums its couplings to the others by the heat flux, and we gave that sum's delta function a Gaussian's standard deviation of 1.5 meV, which is four spacings of the lower half of the modes. The modes have Bose–Einstein statistics, and the structure is frozen at every temperature. Anharmonicity, the long free paths of sound waves, any electrons' heat and a film's interfaces are left out.", "known_error": "It usually reads low, and it failed its check on films. For about 55 bulk oxide glasses at room temperature, it gave a median 0.8 of the measured value, and 0.65 to 1.1 for eight in ten. About a quarter of those were measured as diffusivities, which we multiplied by our own heat capacities. For 19 oxide and nitride films the median was 0.8 too, but that range was 0.5 to 1.6, and it predicted the changes between one laboratory's films no better than assuming none. In–Zn and In–Ga–Zn oxides read 0.45 to 0.75, and no oxide of Hf or Zr could be checked. Other temperatures are nearly unchecked, and the cold values can be much lower still, as Si₃N₄'s was at 100 K.", "at_300_k_w_per_m_k": 1.1, "along_x_y_and_z_at_300_k_w_per_m_k": [1.08, 1.08, 1.13], "by_temperature_w_per_m_k": {"100 K": 0.457, "150 K": 0.695, "200 K": 0.871, "250 K": 1.0, "300 K": 1.1, "400 K": 1.22, "500 K": 1.3, "600 K": 1.34}}, "dielectric_response": {"method": "Perturbation theory in r²SCAN+rVV10 by our DFT code, on a shifted 2×2×2 mesh, with the ions' part from the harmonic modes at Γ. One soft mode can dominate that part in a cell.", "known_error": "These weren't themselves checked against measurements. In 356 oxide cells both constants were a median 2% above those of a method in VASP, whose static constant erred by about 25% against measured oxides. That one was 1.6 to 1.8 times too high for five of nine films with much La or Zr, and only 0.4 to 0.6 of the four highest measured constants, those of Nb₂O₅, SrTa₂O₆, LaLuO₃ and a bismuth borate.", "electronic_dielectric_constant": 3.52, "static_dielectric_constant": 12.0, "mean_born_charges_e": {"Al": 2.74, "Mg": 2.08, "N": -2.36, "O": -2.04, "Si": 3.14, "Y": 3.73}}, "run_times": ["r²SCAN+rVV10 relaxation, perturbation theory with a field and Allen–Feldman sums in our DFT code (101 atoms): 404 s on 16 vCPUs (AMD EPYC)."]}